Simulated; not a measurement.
{"material": "amorphous Sb₃₁Ge₁₇Te₅₂", "family": "selector and phase-change alloys", "design": {"base": "Te", "second": "Ge", "second_percent": 17, "third": "Sb", "third_percent": 31, "fourth": null, "fourth_percent": 0}, "nominal_atomic_percent": {"Ge": 17.0, "Sb": 31.0, "Te": 52.0}, "method": "One cell of this glass, which learned potentials quenched from the melt and DFT then relaxed. One cell's values scatter about the glass's. The melts were cooled under a load, which was chosen to bring six trial glasses near their measured densities. So fast a quench leaves more disorder than a real glass has, and the composition may really crystallise or unmix. The cells were relaxed in r²SCAN+rVV10 at one k-point, without spin, first by VASP and then more tightly by our DFT code, which moved this cell's atoms by up to 0.33 Å. The density, the neighbours, the spectrum and HSE06's levels are our DFT code's, of the cells as it left them. The moduli, the formation energy and any dielectric constant are VASP's, of the cells as VASP had left them. A cell counts as relaxed if no force is over 0.15 eV/Å. A learned potential proposes how the ions follow a strain or a field, and directions in which it slides are pinned. That can leave one cell's modulus a fifth too high. The moduli are Voigt's averages, an upper bound. Neighbours are counted within 0.4 Å of the sum of their covalent radii but not across four-membered rings, and their means are over the atoms. The mean bond length averages each kind of bond's median. The formation energy is from the elements' crystals and molecules, whose runs had their own cutoff and k-meshes, with no correction. The electrons' responses are plain r²SCAN's. The spectrum is our DFT code's, of independent electrons on a 2×2×2 mesh, with the empty bands raised by HSE06's shift. Tauc's line is fitted where α is 100,000 to 400,000 per cm. The index is at 1550 nm, from that spectrum alone. The index leaves out the defects' absorption, below the Tauc gap or under 0.25 eV in r²SCAN. A nearly gapless cell's index can be a fifth from the others'. In plain r²SCAN this cell's gap is 0.53 eV at Γ, but 0.31 eV on the spectrum's mesh, so a gap at Γ overstates its band gap.", "check_against_measurements": {"summary": "Against measurements on chalcogenide films and glasses, this method's mean error, and its root-mean-square error in a change, were: density 3% low and 4% (32 cases, and 1 with no value); Young's modulus 14% low and 20% (32 cases); index 7% high and 11% (18 cases); dielectric constant κ 4% high and 24% (8 cases, and 2 with no value); Tauc gap 22% low and 29% (27 cases). Over amorphous materials of all sorts, they were 1% high and 2% for 50 bond lengths, and 1% high and 13% for 53 coordination numbers. Between like materials the Tauc gap did no better than predicting no change. There were too few cases to judge dielectric constant κ. No formation energy or thermal conductivity was compared. The check didn't have our DFT code's relaxation, spectra and levels, so the errors with those are untested.", "properties": {"density": {"bar": "met", "least_change_taken_as_resolved": "10%"}, "Young's modulus": {"bar": "missed, with an error in a change of 20%, against a bar of 13% and 44% for predicting no change", "least_change_taken_as_resolved": "22%"}, "refractive index": {"bar": "missed, with an error in a change of 11%, against a bar of 3.5% and 22% for predicting no change", "least_change_taken_as_resolved": "13%"}, "mean bond length": {"bar": "missed, with an error in a change of 2.7% among films, against a bar of 2% and 22% for predicting no change", "least_change_taken_as_resolved": "4%"}, "mean coordination number": {"bar": "missed, with an error in a change of 13% (15% among films), against a bar of 10% and 69% for predicting no change", "least_change_taken_as_resolved": "17%"}}, "failed": {"Tauc gap, between like materials": "an error in a change of 29%, against a bar of 9% and 24% for predicting no change"}}, "atoms_in_the_cell": {"Ge": 17, "Sb": 30, "Te": 51}, "density_g_per_cm3": 5.895, "youngs_modulus_gpa": null, "mean_coordination": 2.939, "mean_bond_length_angstrom": 2.866, "formation_energy_ev_per_atom": 0.019, "refractive_index": 5.289, "tauc_gap_ev": 0.533, "bulk_modulus_gpa": null, "shear_modulus_gpa": null, "hse06_gap_between_levels_at_gamma_ev": 0.733, "failures": ["It gave no response to a field. The electrons didn't reach self-consistency."], "structure_from_the_learned_potential": {"cubic_cell_side_angstrom": 14.658, "positions_angstrom": {"Ge": [[5.258, 5.663, 9.553], [9.191, 13.699, 3.165], [2.448, 7.911, 6.693], [6.23, 14.592, 10.439], [7.029, 0.572, 14.217], [11.881, 10.98, 4.009], [8.698, 6.346, 9.066], [12.673, 7.167, 5.699], [8.221, 1.136, 11.483], [10.437, 12.497, 6.617], [1.716, 0.6, 11.847], [4.283, 11.864, 0.476], [0.401, 0.302, 8.042], [4.812, 3.145, 12.878], [7.867, 0.976, 7.101], [1.682, 7.358, 9.317], [2.668, 13.227, 13.708]], "Sb": [[2.228, 8.607, 13.325], [6.148, 11.005, 5.64], [7.869, 7.027, 5.249], [7.809, 11.544, 13.069], [12.636, 8.298, 9.454], [8.516, 8.475, 0.6], [10.236, 7.129, 13.281], [7.275, 3.992, 9.76], [5.522, 7.038, 11.823], [4.865, 3.148, 4.944], [12.094, 9.334, 13.376], [14.169, 12.045, 10.736], [14.095, 0.572, 3.514], [3.717, 8.129, 2.239], [1.585, 5.086, 1.968], [0.847, 11.774, 2.643], [6.072, 13.721, 7.82], [0.842, 3.772, 5.58], [3.873, 14.2, 5.81], [13.349, 4.667, 12.602], [4.848, 11.06, 8.957], [13.338, 10.937, 6.348], [9.841, 4.882, 1.747], [12.346, 0.898, 10.886], [11.352, 3.537, 3.869], [11.097, 0.692, 14.648], [2.989, 5.143, 12.863], [7.278, 9.729, 8.019], [9.862, 7.508, 2.923], [11.989, 4.011, 8.261]], "Te": [[1.41, 14.178, 1.271], [13.729, 14.298, 12.984], [13.633, 5.238, 3.778], [8.731, 1.549, 1.461], [7.092, 4.457, 12.753], [0.983, 8.022, 1.23], [11.931, 13.259, 2.559], [9.294, 11.047, 4.537], [11.05, 9.109, 7.179], [14.583, 7.346, 11.826], [12.353, 8.768, 2.667], [5.48, 7.063, 7.361], [7.206, 5.154, 3.233], [11.267, 10.455, 10.944], [3.615, 8.974, 10.569], [0.672, 13.005, 5.252], [6.791, 12.764, 0.845], [3.179, 2.006, 7.059], [4.705, 1.665, 0.354], [10.936, 5.627, 10.416], [9.606, 13.598, 12.27], [2.989, 6.212, 4.554], [10.108, 10.794, 0.364], [13.387, 1.854, 6.064], [0.942, 11.111, 13.578], [0.954, 3.468, 14.042], [5.358, 12.464, 11.692], [8.681, 12.248, 8.656], [7.129, 3.45, 6.709], [10.402, 5.206, 6.23], [4.962, 9.445, 14.382], [12.778, 13.531, 8.665], [3.409, 10.486, 6.42], [9.875, 0.364, 5.471], [4.31, 1.731, 10.684], [12.892, 2.39, 1.497], [3.622, 11.298, 2.981], [0.307, 10.006, 8.837], [5.812, 0.597, 4.036], [7.987, 8.205, 11.059], [10.844, 2.812, 12.778], [4.274, 5.483, 0.938], [9.614, 1.377, 9.037], [2.014, 13.338, 9.954], [6.357, 8.925, 3.727], [0.308, 8.856, 5.126], [14.09, 5.949, 7.781], [1.974, 2.387, 3.322], [2.799, 4.803, 9.607], [0.042, 2.335, 10.03], [12.383, 5.984, 0.28]]}}, "structure_relaxed_by_dft": {"cubic_cell_side_angstrom": 14.751, "positions_angstrom": {"Ge": [[5.26, 5.675, 9.438], [9.229, 13.782, 3.25], [2.394, 8.048, 6.719], [6.24, 0.011, 10.443], [7.12, 0.538, 14.317], [11.926, 11.078, 4.044], [8.749, 6.276, 9.044], [12.7, 7.146, 5.839], [8.264, 1.129, 11.58], [10.567, 12.511, 6.606], [1.696, 0.61, 11.977], [4.33, 11.907, 0.478], [0.499, 0.398, 8.209], [4.835, 3.1, 12.916], [7.95, 0.971, 7.138], [1.66, 7.406, 9.378], [2.73, 13.327, 13.792]], "Sb": [[2.215, 8.658, 13.197], [6.146, 11.253, 5.767], [7.832, 7.137, 5.445], [7.844, 11.584, 13.161], [12.685, 8.405, 9.549], [8.55, 8.519, 0.705], [10.175, 7.108, 13.449], [7.238, 3.897, 9.553], [5.604, 6.979, 11.771], [4.977, 3.157, 4.833], [12.05, 9.335, 13.518], [14.296, 12.134, 10.813], [14.246, 0.574, 3.537], [3.793, 8.127, 2.022], [1.618, 5.074, 2.104], [0.87, 11.731, 2.565], [5.995, 13.883, 7.809], [0.922, 3.808, 5.699], [3.793, 14.541, 5.982], [13.405, 4.628, 12.752], [4.898, 11.276, 9.048], [13.359, 10.996, 6.41], [9.941, 5.0, 1.907], [12.459, 0.912, 10.903], [11.517, 3.546, 3.93], [11.163, 0.719, 0.099], [3.017, 5.11, 13.047], [7.347, 9.997, 8.098], [9.925, 7.634, 3.06], [12.088, 4.009, 8.364]], "Te": [[1.308, 14.18, 1.216], [13.777, 14.361, 13.015], [13.757, 5.293, 3.842], [8.778, 1.584, 1.498], [7.126, 4.364, 12.586], [1.084, 7.979, 1.122], [11.933, 13.383, 2.608], [9.333, 11.118, 4.585], [11.102, 9.11, 7.246], [14.675, 7.333, 11.779], [12.448, 8.855, 2.703], [5.358, 7.159, 7.277], [7.259, 5.39, 3.254], [11.37, 10.548, 11.073], [3.692, 9.006, 10.536], [0.602, 12.93, 5.118], [6.845, 12.811, 0.846], [3.364, 2.353, 7.161], [4.752, 1.621, 0.322], [10.977, 5.655, 10.467], [9.582, 13.664, 12.426], [3.014, 6.181, 4.602], [10.148, 10.835, 0.384], [13.584, 1.83, 6.137], [1.008, 11.185, 13.621], [0.952, 3.447, 14.139], [5.469, 12.645, 11.803], [8.867, 12.375, 8.684], [7.301, 3.484, 6.501], [10.497, 5.106, 6.344], [4.942, 9.475, 14.363], [12.982, 13.643, 8.658], [3.42, 10.688, 6.549], [9.993, 0.322, 5.555], [4.218, 1.724, 10.739], [12.994, 2.425, 1.489], [3.656, 11.395, 2.967], [0.331, 10.068, 8.923], [5.771, 0.512, 4.083], [8.038, 8.156, 11.054], [10.983, 2.797, 12.843], [4.343, 5.429, 0.918], [9.655, 1.376, 9.133], [2.026, 13.441, 10.072], [6.269, 8.984, 4.016], [0.221, 8.8, 5.159], [14.178, 5.958, 7.868], [1.985, 2.371, 3.425], [2.771, 4.869, 9.656], [0.075, 2.394, 10.183], [12.475, 6.104, 0.265]]}}, "structure_as_vasp_had_left_it": {"cubic_cell_side_angstrom": 14.745, "positions_angstrom": {"Ge": [[5.267, 5.656, 9.495], [9.247, 13.777, 3.202], [2.365, 8.049, 6.709], [6.259, 0.024, 10.377], [7.108, 0.551, 14.3], [11.894, 11.058, 4.051], [8.756, 6.271, 9.082], [12.677, 7.149, 5.812], [8.3, 1.172, 11.466], [10.54, 12.52, 6.592], [1.729, 0.637, 11.96], [4.324, 11.924, 0.485], [0.519, 0.426, 8.202], [4.839, 3.117, 12.959], [7.942, 0.94, 7.085], [1.664, 7.373, 9.387], [2.722, 13.343, 13.796]], "Sb": [[2.198, 8.665, 13.226], [6.162, 11.223, 5.751], [7.772, 7.013, 5.399], [7.833, 11.605, 13.128], [12.703, 8.364, 9.545], [8.467, 8.52, 0.661], [10.051, 7.105, 13.366], [7.276, 3.911, 9.731], [5.586, 7.005, 11.818], [5.111, 3.371, 4.875], [12.002, 9.292, 13.492], [14.307, 12.128, 10.808], [14.275, 0.565, 3.572], [3.744, 8.118, 2.093], [1.565, 5.055, 2.091], [0.894, 11.736, 2.631], [5.944, 13.867, 7.72], [1.002, 3.75, 5.752], [3.854, 14.581, 5.732], [13.355, 4.574, 12.74], [4.887, 11.265, 9.03], [13.318, 10.999, 6.444], [10.052, 4.932, 1.693], [12.465, 0.9, 10.862], [11.565, 3.539, 3.806], [11.17, 0.669, 0.062], [3.004, 5.12, 13.054], [7.352, 9.987, 8.089], [9.832, 7.51, 2.988], [12.092, 4.008, 8.322]], "Te": [[1.285, 14.181, 1.236], [13.787, 14.373, 13.003], [13.777, 5.298, 3.845], [8.804, 1.544, 1.515], [7.119, 4.44, 12.753], [1.029, 7.977, 1.134], [11.952, 13.344, 2.571], [9.302, 11.104, 4.586], [11.091, 9.103, 7.24], [14.665, 7.295, 11.777], [12.371, 8.771, 2.804], [5.355, 7.125, 7.319], [7.114, 5.193, 3.307], [11.383, 10.543, 11.057], [3.684, 9.017, 10.553], [0.625, 12.962, 5.187], [6.849, 12.821, 0.839], [3.229, 2.187, 7.2], [4.749, 1.634, 0.366], [11.009, 5.667, 10.474], [9.586, 13.687, 12.406], [2.982, 6.221, 4.585], [10.132, 10.797, 0.397], [13.581, 1.85, 6.166], [0.987, 11.197, 13.656], [0.946, 3.435, 14.146], [5.466, 12.685, 11.789], [8.827, 12.399, 8.673], [7.307, 3.512, 6.714], [10.51, 5.117, 6.299], [4.91, 9.486, 14.382], [12.948, 13.623, 8.671], [3.428, 10.672, 6.537], [10.011, 0.341, 5.503], [4.265, 1.769, 10.743], [13.037, 2.381, 1.447], [3.696, 11.445, 2.996], [0.342, 10.067, 8.908], [5.969, 0.776, 4.05], [8.046, 8.178, 11.085], [10.924, 2.792, 12.841], [4.33, 5.453, 0.924], [9.703, 1.332, 9.056], [2.048, 13.453, 10.052], [6.265, 8.936, 3.981], [0.205, 8.829, 5.149], [14.186, 5.969, 7.861], [2.008, 2.356, 3.439], [2.778, 4.83, 9.64], [0.085, 2.421, 10.184], [12.417, 6.101, 0.277]]}}, "notes_on_the_results": {"why_null": "Values of youngs_modulus_gpa, bulk_modulus_gpa and shear_modulus_gpa that aren't known to be sound are left out."}, "run_times": ["melt and quench on a learned NEP in LAMMPS, and an anneal on PET-MAD-S 1.6, 6 runs (98 to 102 atoms): 1,087 to 1,625 s each on 4 vCPUs (AMD EPYC).", "r²SCAN+rVV10 relaxation in our DFT code, 5 runs (98 to 102 atoms): 76 to 201 s each on 8 vCPUs (AMD EPYC, Intel Xeon).", "r²SCAN optical spectrum and HSE06 levels in our DFT code, 5 runs (98 to 102 atoms): 113 to 176 s each on 16 vCPUs (AMD EPYC, Intel Xeon)."]}